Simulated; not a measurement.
{"formula": "AuS2Br", "space_group": "C222_1", "property": "refractive index and optical absorption", "method": {"name": "r²SCAN+rVV10 by independent particles, moved to HSE06's gap, without excitons, local fields, phonons or spin–orbit coupling", "program": "dft", "known_error": "In our tests on 54 crystals with direct gaps over 1.2 eV, it missed the refractive index measured below the gap by 3% on average, while Abbe numbers were about a quarter too high, and absorption near the edge was often only half the measured."}, "notes": ["Local fields would lower the index and the absorption most for light polarised perpendicular to its layers. In our tests on four layered semiconductors, that index less the one within the layers was 0.2 to 0.6 too high, so a large birefringence may be half the real one, and a small one many times too small or of the wrong sign. If p, d or f levels of Au form a band edge, spin–orbit coupling mixes them, which can brighten a weak or forbidden transition, though not one that parity forbids, and can shrink the spread between polarisations.", "The onsets share the error of HSE06's gap. In our tests on 150 semiconductors to which it gave 1 to 4 eV, HSE06 missed the measured gap by 0.3 eV on average, and was up to about 1 eV too narrow in ionic ones."], "caution": "The crystal's structure or ground state is in some doubt; see the notes after the results.", "structure": {"cell": {"a": 8.433, "b": 11.731, "c": 4.182}, "sites": [["Au", "4a", 0.2175, 0, 0], ["S", "8c", 0.1118, 0.3836, 0.803], ["Br", "4b", 0, 0.1295, 0.25]], "relaxed_in": "r²SCAN+rVV10", "starting_structure": "a calculated one from the Alexandria database"}, "values": {"refractive_index_at_long_wavelengths": 3.02, "electronic_permittivity": 9.13, "refractive_index_at_589_nm": 4.53, "refractive_index_at_589_nm_by_polarisation": {"along a": 6.28, "along b": 3.46, "along c": 3.21}, "birefringence_at_long_wavelengths": 1.134, "birefringence_at_589_nm": 3.072, "abbe_number": null, "onset_of_direct_absorption_at_1_per_μm_eV": 1.55, "onset_above_band_gap_eV": 0.08, "onset_of_direct_absorption_at_10_per_μm_eV": 1.82, "direct_absorption_at_589_nm_per_μm": 22, "efficiency_of_an_ideal_solar_cell_0.5_μm_thick_by_direct_absorption_percent": 29.4}, "ground_state": {"method": "r²SCAN+rVV10", "program": "dft", "energy_above_hull_meV_per_atom": 23, "magnetic_order": "none"}, "notes_on_the_results": {"notes": ["Every transition is moved up by 0.45 eV, which makes the least direct gap 1.49 eV, as in HSE06. The band gap in HSE06 is 1.47 eV, and without phonons nothing is absorbed between the two.", "The transition across r²SCAN+rVV10's least direct gap, at Γ, is weak: its Kane energy 2|p|²/m is 0.93 eV, as a mean over polarisations (0.00 along a, 0.00 along b and 2.8 along c). The first transition at that point whose mean Kane energy is 1 eV or more lies 0.26 eV higher.", "Some polarisation reaches 1 per μm at 1.49 eV, and at 1.71 eV all of them do, a spread of 0.21 eV. By axis, it is first reached at 1.71 eV along a, 1.59 eV along b and 1.49 eV along c.", "Up to 8 eV, the mean ε₂, smoothed by 0.1 eV, has peaks of 19 at 2.5 eV, 6.2 at 6.0 eV and 5.0 at 7.3 eV.", "Light of 589 nm lies above the direct gap, so the index there is the real part of a complex one, which we haven't tested and which can change fast with the wavelength. The mean index doesn't rise from 656 nm to 486, where it is 4.14 and 3.47, so it has no Abbe number.", "Sunlight (AM1.5G) offers 30.2 mA/cm² above the band gap of 1.47 eV, of which a film 500 nm thick on a mirror, with no reflection at its front, absorbs 27.4. With only the radiative loss of a perfect absorber with that gap, a film's efficiency would be 29.4%.", "Spin–orbit coupling, which is left out, narrows the band gap by 0.06 eV, but hardly changes the least direct one.", "The remaining notes are on the crystal's structure and ground state.", "In our tests on compounds of Rh, Ir, Pd, Pt or Au with oxygen or a halogen, so narrow a gap in r²SCAN+rVV10 was typically 45 to 65% narrower than HSE06's, which may itself be too wide."]}, "run_times": {"this_property": ["HSE06 single point with band energies (8 atoms, 105 k-points, bands at 8 k-points): 22 s on 16 vCPUs (AMD EPYC).", "r²SCAN+rVV10 single point with independent-particle optics (8 atoms, 105 k-points, 76 bands, k·p interpolation between the k-points): 36 s on 4 vCPUs (AMD EPYC).", "r²SCAN+rVV10 single point with independent-particle optics (8 atoms, 105 k-points, 1 k-point for the optics, 13 empty bands): 20 s on 4 vCPUs (AMD EPYC).", "Together these used 9.6 vCPU-minutes."]}}